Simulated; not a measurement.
{"formula": "ZrTiPdIn", "space_group": "P4mm", "property": "relaxed structure and formation energy", "method": {"name": "r²SCAN", "program": "dft", "known_error": "On alloys and other crystals with few anions or none in our tests, it missed measured formation enthalpies by 0.05 eV per atom and volumes by 1.5% on average. Its competing phases and elements may have used any of our builds. Put on one zero, their energies agreed within 0.13 meV per atom in nine of ten, but about one magnetic run in fifty ended in another state."}, "notes": ["A learned potential took the relaxation's first steps, and DFT finished it. No distortion of lower symmetry was looked for, except any that an order of spins or orbitals brings, so the crystal may be unstable against one.", "The hull is built from a list of measured and predicted phases of these elements, in the same method. Most of those were relaxed by a learned potential and then loosely by DFT, which in a few left the potential's cell as it was.", "In our tests the cohesive energies of 22 transition metals missed by 0.4 eV per atom on average, and a compound carries its elements' errors in proportion.", "The states at the Fermi level are averaged over about 0.1 eV.", "Our list of phases has no other structure of this formula, so none was compared.", "r²SCAN can give a metal moments that are too large, or that the real one lacks, and can choose the wrong order."], "caution": "Some of these results are doubtful; see the notes after them.", "values": {"formation_energy_eV_per_atom": -0.434, "energy_above_hull_meV_per_atom": 105, "cohesive_energy_eV_per_atom": 4.65, "band_gap_eV": 0.0, "states_at_fermi_level_per_eV_per_atom": 0.75, "unenhanced_sommerfeld_coefficient_mJ_per_K2_per_mol_of_atoms": 1.78, "density_g_per_cm3": 7.99, "volume_Å3_per_atom": 18.73, "magnetic_order": "ferromagnetic", "kind_of_order_is_decided_in_this_method": false, "net_moment_μB_per_formula_unit": 0.75, "dimensions_of_bonding": 3, "is_polar": true, "nearest_neighbours_Å": {"Ti–Pd": 2.72, "Zr–Pd": 2.93, "Ti–In": 3.02}, "neighbours": {"Zr": "4 Pd at 2.93 Å, 4 Zr at 3.05 Å, 4 In at 3.15 Å and 1 Ti at 3.64 Å", "Ti": "4 Pd at 2.72 Å, 4 In at 3.02 Å, 4 Ti at 3.05 Å and 1 Zr at 3.64 Å", "Pd": "4 Ti at 2.72 Å, 4 Zr at 2.93 Å and 4 Pd at 3.05 Å [cuboctahedron]", "In": "4 Ti at 3.02 Å, 4 In at 3.05 Å and 4 Zr at 3.15 Å [cuboctahedron]"}, "shortest_distances_of_other_pairs_Å": {"Pd–In": 3.78}, "lowest_mixture_of_other_formulas": [{"formula": "Zr2Pd2In", "space_group": "P4_2/mnm", "share_of_atoms": 0.625, "formation_energy_eV_per_atom": -0.726, "structure_is_from": "the Materials Project"}, {"formula": "Ti2In", "space_group": "I4/mmm", "share_of_atoms": 0.375, "formation_energy_eV_per_atom": -0.227, "structure_is_from": "OQMD"}], "energy_above_that_mixture_meV_per_atom": 105}, "structure": {"cell": {"a": 3.05, "c": 8.056}, "sites": [["Zr", "1a", 0, 0, 0], ["Ti", "1a", 0, 0, 0.4516], ["Pd", "1b", 0.5, 0.5, 0.2457], ["In", "1b", 0.5, 0.5, 0.7149]], "relaxed_in": "r²SCAN", "before_relaxation": {"source": "a calculated one from the Alexandria database", "space_group": "P4mm", "cell": {"a": 3.133, "c": 7.758}, "sites": [["Zr", "1a", 0, 0, 0], ["Ti", "1a", 0, 0, 0.4514], ["Pd", "1b", 0.5, 0.5, 0.257], ["In", "1b", 0.5, 0.5, 0.7134]]}}, "notes_on_the_results": {"notes": ["The formation energy is relative to ω-Zr (lower in r²SCAN than its usual form), ω-Ti (lower in r²SCAN than its usual form), fcc Pd (ferromagnetic in r²SCAN, unlike the real metal; the moments lower that metal by about 10 meV per Pd atom) and tetragonal In.", "The magnetic order is undecided, since the lowest states are too close to rank with confidence."]}, "run_times": {"relaxation_and_ground_state": ["The learned potential PET-MAD, first guess at the structure, which DFT may not use (4 atoms): 20 s on 4 vCPUs (AMD EPYC).", "r²SCAN single point, 10 runs: from 14 s (4 atoms, 128 k-points, spin-polarised) to 84 s (8 atoms, 300 k-points, spin-polarised, light settings) on 4 vCPUs (Intel Xeon), summing to 5.6 min.", "r²SCAN single point, 4 runs (spin-polarised): from 39 s (16 atoms, 150 k-points, light settings) to 2.8 min (16 atoms, 768 k-points) on 16 vCPUs (Intel Xeon), summing to 4.9 min.", "r²SCAN relaxation (4 atoms, 486 k-points, spin-polarised, 6 steps): 50 s on 4 vCPUs (Intel Xeon).", "r²SCAN relaxation, 3 runs (spin-polarised): from 47 s (4 atoms, 2,890 k-points, 7 steps) to 83 s (16 atoms, 126 k-points, 6 steps) on 16 vCPUs (Intel Xeon), summing to 3.4 min.", "r²SCAN single point, 2 runs (8 atoms, spin-polarised, light settings): 63 s (400 k-points) and 91 s (294 k-points) on 4 vCPUs (Intel Xeon).", "r²SCAN single point with band energies (4 atoms, 3,072 k-points, bands at 270 k-points, spin-polarised): 44 s on 16 vCPUs (Intel Xeon).", "Together these used 3.0 vCPU-hours."]}}